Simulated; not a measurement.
{"formula": "C22H14", "space_group": "P2_1", "property": "point defect", "of": {"defect": "H vacancy", "site": ["H", "2a", 0.2818, 0.1067, 0.9332]}, "method": {"name": "r²SCAN+rVV10 supercell at one k-point, searched from several starting structures in PBEsol, corrected for its size, and set against HSE06's band edges", "program": "VASP 6.6.1, with our DFT code for the band edges and the permittivity, and pydefect 0.10.1 for the correction"}, "notes": ["The remaining notes are on the crystal's structure and ground state.", "In a crystal of molecules, the gap in r²SCAN+rVV10 was typically 35 to 45% narrower than by G₀W₀ in our tests."], "caution": "Some of these results are doubtful; see the notes after them.", "structure": {"cell": {"a": 8.33, "b": 5.948, "c": 13.329, "beta": 89.36}, "sites": [["C", "2a", -0.0002, 0.0104, 0.1569], ["C", "2a", 0.0381, 1.0091, 0.2573], ["C", "2a", 0.0534, 0.8377, 0.0931], ["C", "2a", 0.1269, 1, 0.4712], ["C", "2a", 0.1291, 0.8336, 0.2991], ["C", "2a", 0.1419, 0.6631, 0.1317], ["C", "2a", 0.1702, 0.9957, 0.5698], ["C", "2a", 0.1718, 0.8265, 0.4039], ["C", "2a", 0.1796, 0.656, 0.2345], ["C", "2a", 0.2604, 0.6423, 0.4414], ["C", "2a", 0.2614, 0.817, 0.6099], ["C", "2a", 0.2682, 0.4741, 0.275], ["C", "2a", 0.2682, 0.9846, 0.783], ["C", "2a", 0.3064, 0.467, 0.374], ["C", "2a", 0.3051, 0.6372, 0.5454], ["C", "2a", 0.3082, 0.8129, 0.7141], ["C", "2a", 0.3156, 0.9729, 0.8818], ["C", "2a", 0.3959, 0.4555, 0.585], ["C", "2a", 0.3982, 0.6267, 0.7498], ["C", "2a", 0.4047, 0.7885, 0.9163], ["C", "2a", 0.4408, 0.4507, 0.6827], ["C", "2a", 0.4451, 0.6184, 0.8509], ["H", "2a", -0.0033, 0.1464, 0.3039], ["H", "2a", 0.025, 0.8423, 0.014], ["H", "2a", 0.0728, 0.6465, 0.8721], ["H", "2a", 0.0577, 0.1419, 0.4449], ["H", "2a", 0.1334, 0.1338, 0.6176], ["H", "2a", 0.1845, 0.5275, 0.0838], ["H", "2a", 0.199, 0.129, 0.7595], ["H", "2a", 0.2818, 0.1067, 0.9332], ["H", "2a", 0.3059, 0.3397, 0.2252], ["H", "2a", 0.3739, 0.3242, 0.4008], ["H", "2a", 0.4307, 0.3171, 0.5371], ["H", "2a", 0.4403, 0.7789, 0.9942], ["H", "2a", 0.4847, 0.975, 0.1249], ["H", "2a", 0.4904, 0.8101, 0.2889]], "relaxed_in": "r²SCAN+rVV10", "starting_structure": "a measured one from the Crystallography Open Database"}, "values": {"host_band_gap_eV": 2.96, "stable_charges": [0, -1], "transition_levels": [{"charges": "0/-1", "above_valence_band_eV": 2.49, "below_conduction_band_eV": 0.48}], "formation_energy_with_fermi_level_at_valence_band_top_eV": {"0": 2.29, "-1": 4.77}, "formation_energy_with_fermi_level_in_mid_gap_eV": 2.29, "growth_for_these_energies": {"chemical_potentials_from_elements_at_0_K_eV": {"H": -0.32}, "in_equilibrium_with": ["the phases into which the crystal would decompose, in its place", "elemental C", "solid CH₄ from the Materials Project"]}, "unpaired_electrons": {"0": 1, "-1": 0}, "capture_of_a_carrier": {"charge_before": -1, "captures": "hole", "zero_phonon_line_eV": 2.49, "relaxation_energy_eV": 0.49, "mean_phonon_energy_meV": 108, "huang_rhys_factor": null, "classical_barrier_to_nonradiative_capture_eV": 2.04, "emission_peak_if_radiative_eV": 2.0, "emission_width_at_300_K_eV": 0.55}}, "ground_state": {"method": "r²SCAN+rVV10", "program": "our DFT code", "energy_above_hull_meV_per_atom": 135, "magnetic_order": "none"}, "notes_on_the_results": {"notes": ["Charges from +3 to −1 were calculated, in a supercell of 144 atoms whose images lie 10.2 Å apart. There, at one mean-value k-point, away from Γ, VASP relaxed twelve defect structures with PBEsol, and then, with r²SCAN+rVV10, the best at each charge that the defect held. A relaxation stops, often at its first step in the second functional, once it is predicted to gain under 4 meV more in the first or 8 meV in the second, and that gain is counted. One that runs out of steps may have up to 50 meV left. The size correction (after Kumagai and Oba) uses a static permittivity of 2.8 to 4.9 by axis. Of the 14 sites that H has, only three were calculated.", "Aligned by the mean electrostatic potential, HSE06's valence-band top lies 0.22 eV below r²SCAN+rVV10's, and its conduction-band bottom 0.34 eV above r²SCAN+rVV10's, whose gap is 2.41 eV with the supercell's settings. Unless it is said below, a deep level stays put while those edges move, so its depth changes by that edge's shift.", "At a charge of 0, with one unpaired electron and 67% of the atoms' spin on one C, its nearest C (at first 1.09 Å away) moves about 0.05 Å outwards. At a charge of −1, its nearest C (at first 1.09 Å away) moves about 0.2 Å inwards.", "By these energies the crystal can't form from H₂ at 1000 K and 1 bar (−0.71 eV for H), so, of the growths that its competing phases allow, the one that needs the least of that gas is taken, whether or not it is the best. These energies put the crystal 135 meV per atom above its competing phases of other formulas, so it is taken as level with them, which narrows the chemical potentials' range or fixes them.", "At a charge of −1 the defect can capture a hole from the valence-band top, which frees 2.49 eV. The atoms then move, by 2.4 amu^½ Å in mass-weighted distance, and give 0.49 eV to phonons, so the emission peaks at 2.00 eV. By the forces that set off that motion, the phonons' mean energy is 108 meV, and so the Huang–Rhys factor is 4.5. That makes the band 0.54 eV wide at half its height in the cold, and 0.55 eV at 300 K. The two states' parabolas cross 2.0 eV up, which is the classical barrier to capture without light. Any error in HSE06's gap passes into these energies. Stiff modes rule the phonons' mean energy, and far softer ones the atoms' motion, so that Huang–Rhys factor can't be trusted. In our tests in GaN, this method's emission peaks were 0.15 to 0.9 eV too low.", "It didn't settle on every site, so a lower one may have been missed.", "These numbers aren't settled, and are only for information. With the Fermi level at the valence-band top, the formation energy came out at 3.25 eV at a charge of +1.", "No growth is in equilibrium with so unstable a crystal. Its own atoms' chemical potentials are on average 0.14 eV higher than those that are used, and one element's may be many times that, which would shift the formation energies, but not the levels.", "HSE06 often makes so wide a gap too narrow, by a few tenths of an eV or, in the widest, by over 2 eV, so levels may lie further from one edge or both than is given, and one just inside the true gap may be missed. The edges' error also passes into the formation energies of charged states, and of those with a shallow or localised carrier."], "on_the_method": {"known_error": "This sort of defect wasn't checked systematically, but donors' levels deeper than 0.1 eV were 0.4 eV from measured ones on average, and anion vacancies' 0.6 eV; formation energies were 0.5 eV off for Schottky and Frenkel pairs, nearly all in halides, and a like calculation of neutral oxygen vacancies was 0.8 eV off."}}, "run_times": {"this_property": ["Our DFT code, r²SCAN single point, 2 runs (72 atoms): 16 s (18 k-points) and 21 s (60 k-points) on 16 vCPUs.", "Our DFT code, r²SCAN single point with band energies, 4 runs (72 atoms): from 16 s (32 k-points, bands at 4 k-points) to 39 s (18 k-points, bands at 23 k-points) on 16 vCPUs, summing to 1.8 min.", "Our DFT code, HSE06 single point with band energies (72 atoms, 18 k-points, bands at 1 k-point): 5.2 min on 32 vCPUs (Intel Xeon).", "Our DFT code, r²SCAN DFPT Γ-point phonons, permittivity and Born charges with their ground state (72 atoms, 24 k-points, further k-points of its own for the field's response): 4.0 min on 16 vCPUs (AMD EPYC).", "pydefect, finite-size charge corrections, 11 runs: 2 to 4 s each on 4 vCPUs, summing to 28 s.", "Its runs, timed or not, include those on the perfect crystal, and any on an element, but not those behind its hull of competing phases."]}}